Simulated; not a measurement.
{"formula": "Mg4Cu2In5", "space_group": "P2/m", "property": "orbital make-up of the electronic states", "method": {"name": "r²SCAN, with Löwdin's projections of the states", "program": "our DFT code", "known_error": "In our tests on 61 crystals, our DFT code and VASP agreed within 0.05 eV on a centre and 1 point on a share nine times in ten, but another choice of orbitals often changes a share by 10 to 60% of itself, and typically moves a centre by 0.1 eV, or by 0.3 for an early metal's d and 0.7 for a metal's p."}, "notes": ["Our DFT code projects the states on free atoms' orbitals, made orthogonal by Löwdin's method, and our own script averages over energy, so counts and shares are approximate.", "A shell's centre is the mean energy of the middle 80% of its filled states, over all its element's atoms, and its marks are the means around their 10% and 90% points. Its count includes its share of the bonds, so a formally empty shell has one too.", "Energies are from the Fermi level, and states are counted down to −12 eV, or −17 for In 5s and In 5p. A shell may have gaps between its marks, so its centre is a mean and needn't be a level. Weight in a distant band can pull a mark far out, and the centre too.", "Densities of states are of both spins, and are converged to about 5%, except beside narrow peaks and in dips. Those at the Fermi level are averaged over about 0.1 eV, so beside a steep edge they take in its tail.", "The rest of the states lies in shells that aren't named, such as most elements' outer s, or in no orbital, as between the atoms. Most metals' empty p shells aren't projected on, so their neighbours' counts and shares take in part of that weight.", "These states are calculated without spin–orbit coupling, which would split In 5p."], "values": {"filled_shells": {"Cu 3d": {"electrons_per_atom": 9.8, "centre_eV": -3.38, "lower_mark_eV": -4.0, "upper_mark_eV": -2.7}, "In 5s": {"electrons_per_atom": 1.4, "centre_eV": -5.4, "lower_mark_eV": -8.5, "upper_mark_eV": -1.4}, "In 5p": {"electrons_per_atom": 2.5, "centre_eV": -3.13, "lower_mark_eV": -7.1, "upper_mark_eV": -0.6}}, "states_at_the_fermi_level_per_eV_per_atom": 0.32, "mean_states_per_eV_per_atom_in_ranges_from_the_fermi_level": {"−1.5 to 0 eV": 0.35, "−0.3 to 0 eV": 0.32, "0 to 0.3 eV": 0.32, "0 to 1.5 eV": 0.34}, "shares_at_the_fermi_level_percent": {"In 5p": 56, "In 5s": 14, "Cu 3d": 3, "the rest": 27}, "states_at_the_fermi_level_per_eV_per_atom_of_its_element": {"Cu 3d": 0.056, "In 5s": 0.1, "In 5p": 0.4}}, "structure": {"cell": {"a": 7.489, "b": 3.289, "c": 9.226, "beta": 93.56}, "sites": [["Mg", "2m", 0.2881, 0, 0.5675], ["Mg", "2m", 0.3057, 0, 0.1491], ["Cu", "2n", 0.4268, 0.5, 0.372], ["In", "1b", 0, 0.5, 0], ["In", "2n", 0.0488, 0.5, 0.3345], ["In", "2n", 0.3527, 0.5, 0.8554]], "relaxed_in": "r²SCAN", "starting_structure": "a calculated one from the Alexandria database"}, "ground_state": {"method": "r²SCAN", "program": "our DFT code", "energy_above_hull_meV_per_atom": 22, "magnetic_order": "none"}, "notes_on_the_results": {"notes": ["Within 1.5 eV of the Fermi level the density of states, per eV and atom and averaged over about 0.1 eV, is highest (0.38) at +0.80 eV. Within 1.5 eV of the Fermi level it is lowest (0.31) at −0.05 eV."]}, "run_times": {"this_property": ["Our DFT code, r²SCAN single point with density of states (11 atoms, 220 k-points, 1,260-point k-mesh for the density of states): 36 s on 16 vCPUs (AMD EPYC)."]}}